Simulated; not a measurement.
{"formula": "Y3Ag3HfSe8", "space_group": "R-3m", "property": "lattice thermal conductivity", "of": {"temperature_K": 300}, "method": {"name": "harmonic phonons by finite displacements in r²SCAN+rVV10", "program": "Our DFT code for the forces and phonopy 4.13 for the interpolation, with our own scripts for the force constants and sums", "known_error": "In our tests of r²SCAN, 11 of 136 crystals with a measured structure had an imaginary mode, and in 7 crystals whose lowest mode was at 20i to 73i cm⁻¹, VASP's lay within 9 cm⁻¹ of it."}, "notes": ["The values leave out spin–orbit coupling.", "The remaining notes are on the crystal's structure and ground state.", "r²SCAN+rVV10 puts Cu's and Ag's filled d levels too high, so such a compound's gap is typically 0.6 to 1.1 eV too narrow, and can close.", "With spin–orbit coupling a gap in r²SCAN+rVV10 is usually too narrow, so it needn't be nearer the real one than the gap without."], "values": {"conductivity_W_per_m_K": null}, "structure": {"cell": {"a": 8.133, "c": 19.52}, "sites": [["Ag", "9d", 0.5, 0, 0.5], ["Y", "9e", 0.5, 0, 0], ["Hf", "3a", 0, 0, 0], ["Se", "6c", 0, 0, 0.2508], ["Se", "18h", 0.1583, 0.8417, 0.0787]], "relaxed_in": "r²SCAN+rVV10", "starting_structure": "a calculated one from the Alexandria database"}, "ground_state": {"method": "r²SCAN+rVV10", "program": "our DFT code", "energy_above_hull_meV_per_atom": 50, "magnetic_order": "none"}, "notes_on_the_results": {"notes": ["No conductivity was calculated, since the Boltzmann equation needs every phonon to be real.", "There are imaginary modes at 1 of the 4 wavevectors that were calculated. The lowest calculated mode is 19i cm⁻¹ at Γ. It has 59% of its kinetic energy on Ag, 21% on Se and 20% on Y, and moves the atoms mostly along c. Ag moves furthest. So the crystal would probably distort at 0 K, unless zero-point motion prevents it. Heat can make such a structure stable, which harmonic phonons can't show."]}, "run_times": {"this_property": ["Our DFT code, r²SCAN+rVV10 single point (15 atoms, 4×4×4 k-mesh): 46 s on 4 vCPUs (Intel Xeon).", "Our DFT code, r²SCAN+rVV10 single point, 49 runs: from 16 s (15 atoms, 4×4×4 k-mesh) to 94 s (30 atoms, 32 k-points) on 16 vCPUs (Intel Xeon), summing to 41 min.", "Our DFT code, r²SCAN DFPT permittivity and Born charges with their ground state (15 atoms, 50 k-points, 98-point k-mesh for the density and further k-points of its own for the field's response): 2.0 min on 16 vCPUs (Intel Xeon).", "phonopy, phonon spectrum and thermal properties from given force constants (15 atoms): 3 s on 4 vCPUs (AMD EPYC).", "phonopy, phonon density of states from given force constants (15 atoms): 2 s on 4 vCPUs (AMD EPYC).", "Together these used 12 vCPU-hours."]}}